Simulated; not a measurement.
{"formula": "NaTlMg2F6", "space_group": "P4/mmm", "property": "Bader charges", "method": {"name": "r²SCAN, with Bader's analysis of the density", "program": "our DFT code", "known_error": "In our tests on over 100 crystals, our DFT code's and VASP's mean charges of an element differed by 0.01 e in the median, and by about 0.3 e at most, in perchlorates, where our DFT code's match a calculation with all the electrons."}, "notes": ["A Bader charge is not an oxidation state: in a salt it's usually smaller, and in an alloy it also counts how the atoms share the space.", "Our own script averages the atoms' charges, and gives any maximum of the density on a bond between two like atoms of a non-metal or metalloid to those atoms.", "The values leave out spin–orbit coupling.", "The remaining notes are on the crystal's structure and ground state.", "Without spin–orbit coupling, the gap in r²SCAN of a halide of Tl or Pb is typically about 10% too narrow.", "With spin–orbit coupling a gap in r²SCAN is usually too narrow, so it needn't be nearer the real one than the gap without."], "values": {"mean_charges_e": {"Na": 0.93, "Tl": 0.86, "Mg": 1.79, "F": -0.9}, "mean_basin_volumes_Å3": {"Na": 9.6, "Tl": 23.1, "Mg": 4.4, "F": 14.2}}, "structure": {"cell": {"a": 3.984, "c": 7.974}, "sites": [["Na", "1a", 0, 0, 0], ["Tl", "1b", 0, 0, 0.5], ["Mg", "2h", 0.5, 0.5, 0.2424], ["F", "1c", 0.5, 0.5, 0], ["F", "1d", 0.5, 0.5, 0.5], ["F", "4i", 0, 0.5, 0.2342]], "relaxed_in": "r²SCAN", "starting_structure": "a calculated one, made by putting other elements into a structure from the Materials Project or the Crystallography Open Database and relaxing it with the learned potential PET-OMat"}, "ground_state": {"method": "r²SCAN", "program": "our DFT code", "energy_above_hull_meV_per_atom": 27, "magnetic_order": "none"}, "run_times": {"this_property": ["Our DFT code, r²SCAN single point with Bader charges (10 atoms, 294 k-points): 14 s on 4 vCPUs (Intel Xeon)."]}}